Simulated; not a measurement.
{"formula": "YP3O9", "space_group": "C222_1", "property": "band gap under pressure", "method": {"name": "r²SCAN, from cells of slightly less and more volume with the shape and atoms relaxed, at 0 K", "program": "dft", "known_error": "In our tests of r²SCAN on nine mostly stiff crystals without moments, the gap's dE/d ln V was on average 1.0 eV from the measured one and its dE/dP 7 meV per GPa, though a soft crystal's error per GPa can be many times that."}, "notes": ["The remaining notes are on the crystal's structure and ground state.", "The gap in r²SCAN is typically 20 to 30% too narrow, by our tests."], "values": {"gap_slope_with_pressure_meV_per_GPa": 40.1, "gap_slope_with_log_volume_eV": -3.26, "least_direct_gap_slope_with_log_volume_eV": -3.25, "hydrostatic_bulk_modulus_GPa": 81.3}, "structure": {"cell": {"a": 8.402, "b": 10.953, "c": 7.153}, "sites": [["Y", "4a", 0.1237, 0, 0], ["P", "4a", 0.7495, 0, 0], ["P", "8c", 0.0136, 0.3229, 0.457], ["O", "4b", 0, 0.3748, 0.25], ["O", "8c", 0.0163, 0.19, 0.0358], ["O", "8c", 0.1368, 0.3896, 0.9502], ["O", "8c", 0.1516, 0.0213, 0.6723], ["O", "8c", 0.1623, 0.3726, 0.5385]], "relaxed_in": "r²SCAN", "starting_structure": "a calculated one from the Alexandria database"}, "ground_state": {"method": "r²SCAN", "program": "dft", "energy_above_hull_meV_per_atom": 11, "band_gap_eV": 6.41, "magnetic_order": "none"}, "notes_on_the_results": {"notes": ["With 2% less and more volume (steps of 0.02 in ln V), and the shape and atoms relaxed, the pressure changes by +1.70 and −1.55 GPa, which is a bulk modulus of 81.3 GPa. Each 1% of volume changes a by 0.24%, b by 0.31% and c by 0.45%.", "The r²SCAN gap changes by +65 meV when squeezed and by −65 meV when stretched, so dE/d ln V is −3.26 eV and dE/dP is 40.1 meV per GPa.", "The gap stays direct, so the least direct gap has nearly the same slope.", "The remaining notes are on the crystal's structure and ground state.", "The crystal lies 11 meV per atom above another structure of this formula, a measured one (COD 1533452) in space group P2_1/m."]}, "run_times": {"this_property": ["r²SCAN relaxation in a fixed cell, 8 runs (26 atoms, 128 k-points): from 10 s (2 steps) to 58 s (6 steps) on 16 vCPUs, summing to 3.8 min.", "r²SCAN single point with band energies, 3 runs (26 atoms, bands at 36 k-points): from 10 s (32 k-points) to 13 s (36 k-points) on 16 vCPUs (AMD EPYC), summing to 34 s.", "Together these used 69 vCPU-minutes."]}}